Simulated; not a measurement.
{"formula": "CsTl2Cu2F7", "space_group": "Immm", "property": "effective masses", "method": {"name": "r²SCAN without spin–orbit coupling or phonons, as the bare bands' conductivity masses, averaged over each edge's carriers at 300 K", "program": "The DFT code and BoltzTraP2 26.3.1"}, "notes": ["A carrier's mass is the harmonic mean over directions.", "The distance to the next band is the least at one k-point, among the states within 0.1 eV of the edge.", "The masses are averaged over magnetic domains.", "The moments are held in their order, which a real crystal may have lost at 300 K. Another order, even of nearly the same energy, can halve or double a heavy mass.", "Values are capped at 50 mₑ. A heavier mass is only rough, and the interpolation's noise can make it far too light.", "The remaining notes are on the crystal's structure and ground state.", "r²SCAN can choose the wrong magnetic order, or give one to a crystal that really has none."], "caution": "Some of these results are doubtful; see the notes after them.", "values": {"electron_mass_mₑ": 8.0, "electron_masses_by_direction_mₑ": {"along a": 5.9, "along b": 8.2, "along c": 12}, "electron_density_of_states_mass_mₑ": 6.5, "effective_density_of_conduction_states_at_300_K_per_cm3": 4.2e+20, "distance_to_the_next_conduction_band_of_its_spin_eV": 0.05, "hole_mass_mₑ": 2.0, "hole_masses_by_direction_mₑ": {"along b": 0.92, "along a": 2.6, "along c": "over 50"}, "hole_density_of_states_mass_mₑ": 3.7, "effective_density_of_valence_states_at_300_K_per_cm3": 1.8e+20, "distance_to_the_next_valence_band_of_its_spin_eV": 0.02}, "structure": {"cell": {"a": 3.987, "b": 4.557, "c": 21.483}, "sites": [["Cs", "2a", 0, 0, 0], ["Tl", "4i", 0, 0, 0.1839], ["Cu", "4i", 0, 0, 0.4073], ["F", "2c", 0.5, 0.5, 0], ["F", "4i", 0, 0, 0.3206], ["F", "4j", 0.5, 0, 0.1003], ["F", "4j", 0.5, 0, 0.4071]], "relaxed_in": "r²SCAN", "starting_structure": "a calculated one from the Alexandria database"}, "ground_state": {"method": "r²SCAN", "program": "dft", "energy_above_hull_meV_per_atom": 41, "magnetic_order": "antiferromagnetic", "kind_of_order_is_decided_in_this_method": false}, "notes_on_the_results": {"notes": ["Holes: 0.92 mₑ along b, 2.56 along a and 34000 along c, with a harmonic mean of 2.02. Their density-of-states mass, with all bands and valleys, is 3.72 mₑ. At the edge's own wavevector, the next band of its spin lies 0.04 eV lower. Among the states within 0.1 eV of the edge, that vertical distance falls to about 0.02 eV.", "The gap of these bands, 0.66 eV, is well under HSE06's, 3.62, but HSE06 can overstate the gaps of such compounds, so either may be the nearer.", "The magnetic cell is twice as large as the crystal's primitive cell. That folds the bands, so the next band can be the same one, brought from another wavevector.", "The remaining notes are on the crystal's structure and ground state.", "The crystal's relaxation began in space group I4/mmm with 12 atoms in the primitive cell, and didn't keep that symmetry.", "Against the structure on which the magnetic orders were first compared, the lowest one's relaxation strains the crystal by up to 7.4% and shifts atoms by up to 0.09 Å.", "The magnetic order is in doubt, since the runs that ranked the orders may have filled the orbitals differently.", "Without a U, the gap in r²SCAN of a compound with moments on an open d shell can be several times too narrow."], "on_the_method": {"known_error": "We have no test on magnets or on bands as narrow as its electrons', whose masses depend strongly on the functional, and whose real carriers often hop as small polarons."}}, "run_times": {"this_property": ["r²SCAN single point with band energies, 6 runs (24 atoms, 288 k-points, spin-polarised): from 59 s (bands at 1 k-point) to 3.0 min (bands at 320 k-points) on 16 vCPUs (Intel Xeon), summing to 13 min.", "BoltzTraP2, band interpolation and Boltzmann transport (24 atoms, 8 bands, 536 irreducible k-points): 5 s on 4 vCPUs (AMD EPYC).", "Together these used 3.4 vCPU-hours."]}}